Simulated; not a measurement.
{"material": "amorphous Hf₄₈Si₂₅Zr₁₇Al₁₀ oxide", "nominal_atomic_percent": {"Al": 3.39, "Hf": 16.27, "O": 66.1, "Si": 8.47, "Zr": 5.76}, "how_its_cells_were_made": "The learned potential PET-MAD-S 1.6 cooled 6 melts of about 100 atoms (starting temperature 4200 to 4500 K) at 92 to 99 K/ps, with its pressure corrected to DFT's, to 45% of their starting temperature, and then to 300 K in a few ps. VASP, in r²SCAN+rVV10 without spin, then relaxed each glass's atoms and volume at 0 K. Springs kept the hot anions from pairing. So fast a quench leaves more disorder than a real glass has, and the composition may really crystallise or unmix.", "cell": "Number 2 of 6. One cell's values scatter about the glass's.", "atoms_in_the_cell": {"Al": 2, "Hf": 17, "O": 67, "Si": 9, "Zr": 6}, "structure": {"method": "A learned potential's quench, last relaxed in r²SCAN+rVV10 by our DFT code.", "cubic_cell_side_angstrom": 11.061, "positions_angstrom": {"Al": [[7.78, 2.92, 3.79], [2.14, 6.04, 0.94]], "Hf": [[10.2, 9.35, 0.32], [6.63, 6.86, 8.81], [6.44, 10.21, 8.16], [5.54, 10.77, 5.19], [3.94, 7.97, 10.31], [3.03, 6.81, 5.58], [10.98, 6.48, 3.01], [2.63, 9.07, 2.13], [2.85, 9.35, 7.52], [2.76, 1.16, 3.68], [10.76, 4.48, 10.58], [8.33, 8.22, 2.7], [6.24, 9.95, 0.46], [1.4, 4.26, 5.14], [1.24, 2.46, 8.09], [10.76, 2.62, 2.65], [10.24, 10.5, 8.25]], "O": [[3.88, 3.7, 8.92], [3.0, 9.44, 9.46], [2.18, 10.39, 3.44], [5.09, 6.45, 5.65], [10.77, 1.3, 7.96], [6.59, 0.61, 1.34], [0.14, 4.47, 3.54], [6.27, 8.17, 1.94], [10.05, 7.59, 7.28], [0.96, 6.45, 4.9], [0.32, 5.5, 1.07], [6.57, 8.07, 7.21], [8.42, 7.23, 9.5], [9.96, 10.22, 6.09], [2.53, 2.73, 6.57], [4.79, 6.3, 9.44], [7.15, 4.45, 4.52], [10.54, 8.65, 9.58], [7.05, 0.02, 6.37], [2.24, 1.65, 1.63], [5.82, 0.11, 9.84], [3.73, 2.97, 3.02], [4.83, 0.47, 3.25], [5.82, 8.9, 4.79], [10.19, 8.13, 4.08], [4.21, 9.51, 0.85], [7.14, 5.08, 8.27], [1.21, 3.99, 9.32], [4.7, 9.97, 6.92], [8.14, 9.84, 3.71], [2.1, 1.29, 9.51], [10.43, 0.06, 10.34], [9.01, 2.48, 5.16], [0.88, 9.69, 7.53], [8.95, 3.17, 2.56], [4.43, 2.4, 0.48], [3.92, 6.98, 1.1], [0.04, 3.56, 6.56], [1.6, 7.32, 2.14], [3.3, 7.43, 7.63], [4.67, 1.42, 7.75], [9.26, 5.08, 5.71], [3.88, 7.96, 3.41], [7.15, 1.16, 3.98], [1.29, 2.37, 4.21], [7.57, 7.08, 4.97], [3.14, 5.06, 4.39], [2.31, 6.62, 10.31], [10.74, 6.02, 9.31], [8.74, 3.2, 7.65], [2.26, 5.32, 6.82], [2.15, 8.62, 5.62], [10.28, 0.77, 3.28], [5.01, 3.15, 5.68], [8.87, 6.08, 3.16], [8.23, 9.46, 0.88], [2.71, 4.39, 1.05], [5.52, 5.87, 2.86], [8.89, 4.11, 10.14], [6.8, 2.75, 9.42], [0.03, 2.56, 0.61], [6.19, 2.94, 2.78], [1.06, 9.96, 0.93], [3.74, 0.86, 5.46], [5.93, 8.63, 9.84], [10.02, 7.83, 1.61], [8.32, 10.12, 8.58]], "Si": [[7.9, 3.8, 8.9], [6.2, 7.62, 5.67], [4.05, 2.15, 6.47], [8.23, 5.65, 4.59], [6.1, 1.31, 2.67], [9.5, 3.56, 6.3], [4.95, 7.27, 2.38], [9.91, 7.29, 8.87], [3.29, 2.97, 1.44]], "Zr": [[5.02, 4.33, 4.02], [0.06, 8.43, 5.82], [1.06, 0.84, 0.03], [4.99, 2.13, 9.64], [9.01, 0.22, 4.69], [2.95, 5.4, 8.73]]}}, "density": {"method": "The volume that VASP's r²SCAN+rVV10 gave after the learned potential's quench.", "known_error": "It was 4% from the measured density (root mean square) in 45 oxide glasses and dense films.", "g_per_cm3": 6.09}, "thermal_conductivity": {"method": "Calculated by the harmonic theory of Allen and Feldman, in r²SCAN+rVV10 without spin, by our plane-wave PAW DFT code. That relaxed the cell's atoms again at its volume, to 0.003 eV/Å, and found its force constants by perturbation theory, at 500 eV and Γ. They were interpolated to 4×4×4 wavevectors, with the long-ranged forces of the Born charges. A mode's diffusivity sums its couplings to the others by the heat flux, and we gave that sum's delta function a Gaussian's standard deviation of 1.2 meV, which is four spacings of the lower half of the modes. The modes have Bose–Einstein statistics, and the structure is frozen at every temperature. Anharmonicity, the long free paths of sound waves, any electrons' heat and a film's interfaces are left out.", "known_error": "It usually reads low, and it failed its check on films. For about 55 bulk oxide glasses at room temperature, it gave a median 0.8 of the measured value, and 0.65 to 1.1 for eight in ten. About a quarter of those were measured as diffusivities, which we multiplied by our own heat capacities. For 19 oxide and nitride films the median was 0.8 too, but that range was 0.5 to 1.6, and it predicted the changes between one laboratory's films no better than assuming none. In–Zn and In–Ga–Zn oxides read 0.45 to 0.75, and no oxide of Hf or Zr could be checked. Other temperatures are nearly unchecked, and the cold values can be much lower still, as Si₃N₄'s was at 100 K.", "at_300_k_w_per_m_k": 0.682, "along_x_y_and_z_at_300_k_w_per_m_k": [0.683, 0.746, 0.615], "by_temperature_w_per_m_k": {"100 K": 0.35, "150 K": 0.474, "200 K": 0.565, "250 K": 0.632, "300 K": 0.682, "400 K": 0.746, "500 K": 0.783, "600 K": 0.807}}, "dielectric_response": {"method": "Perturbation theory in r²SCAN+rVV10 by our DFT code, on a shifted 2×2×2 mesh, with the ions' part from the harmonic modes at Γ. One soft mode can dominate that part in a cell.", "known_error": "These weren't themselves checked against measurements. In 356 oxide cells both constants were a median 2% above those of a method in VASP, whose static constant erred by about 25% against measured oxides. That one was 1.6 to 1.8 times too high for five of nine films with much La or Zr, and only 0.4 to 0.6 of the four highest measured constants, those of Nb₂O₅, SrTa₂O₆, LaLuO₃ and a bismuth borate.", "electronic_dielectric_constant": 3.54, "static_dielectric_constant": 12.2, "mean_born_charges_e": {"Al": 2.94, "Hf": 4.74, "O": -2.2, "Si": 3.54, "Zr": 4.89}}, "run_times": ["r²SCAN+rVV10 relaxation, perturbation theory with a field and Allen–Feldman sums in our DFT code (101 atoms): 758 s on 16 vCPUs (AMD EPYC)."]}